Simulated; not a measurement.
{"formula": "LuWO4", "space_group": "P2/c", "property": "band gap and magnetic moments under pressure", "method": {"name": "r²SCAN+U (U = 3 eV on W), from cells of slightly less and more volume with the shape and atoms relaxed, at 0 K", "program": "dft", "known_error": "In our tests of r²SCAN on nine mostly stiff crystals without moments, the gap's dE/d ln V was on average 1.0 eV from the measured one and its dE/dP 7 meV per GPa, though a soft crystal's error per GPa can be many times that, and those tests say nothing of a magnet's slopes."}, "notes": ["The slopes leave out spin–orbit coupling, which can change them.", "The remaining notes are on the crystal's structure and ground state.", "The gap in r²SCAN+U may be too narrow, but a U on Mo or W can also open a gap in a crystal that is really a metal.", "The magnetic orders were compared without spin–orbit coupling, which is strong on W, and can change which is lowest.", "r²SCAN+U can choose the wrong magnetic order, or give one to a crystal that really has none.", "A U can give moments to a compound with one d electron that really has none, as it does the metal SrVO₃, and VO₂, whose ions really pair."], "caution": "Some of these results are doubtful; see the notes after them.", "values": {"gap_slope_with_pressure_meV_per_GPa": -2.0, "gap_slope_with_log_volume_eV": 0.35, "least_direct_gap_slope_with_log_volume_eV": 0.45, "log_moment_slope_with_log_volume": 0.12, "hydrostatic_bulk_modulus_GPa": 174}, "structure": {"cell": {"a": 5.07, "b": 5.38, "c": 5.214, "beta": 96.29}, "sites": [["Lu", "2e", 0, 0.2348, 0.25], ["W", "2f", 0.5, 0.6978, 0.25], ["O", "4g", 0.2422, 0.0838, 0.6012], ["O", "4g", 0.2625, 0.4353, 0.9851]], "relaxed_in": "r²SCAN+U (U = 3 eV on W)", "starting_structure": "a calculated one from the Materials Project"}, "ground_state": {"method": "r²SCAN+U", "program": "dft", "energy_above_hull_meV_per_atom": 9, "band_gap_eV": 1.54, "band_gap_with_spin_orbit_eV": 1.53, "magnetic_order": "antiferromagnetic"}, "notes_on_the_results": {"notes": ["With 2% less and more volume (steps of 0.02 in ln V), and the shape and atoms relaxed, in the same magnetic order, the pressure changes by +3.66 and −3.28 GPa, which is a bulk modulus of 174 GPa. Each 1% of volume changes a by 0.24%, b by 0.52% and c by 0.24%, and the angles too.", "The r²SCAN+U gap changes by −8 meV when squeezed and by +6 meV when stretched, so dE/d ln V is 0.35 eV and dE/dP is −2.0 meV per GPa.", "The least direct gap changes by −10 meV when squeezed and by +8 meV when stretched, so its dE/d ln V is 0.45 eV and its dE/dP is −2.6 meV per GPa.", "The integral of the spin density's size, which is 0.17 μB per atom, changes by −0.25% when squeezed and by +0.22% when stretched, so d ln m/d ln V is 0.12.", "A slope of under 1 eV in the volume is within the method's error, so even its sign is unsure.", "The remaining notes are on the crystal's structure and ground state.", "Learned potentials relaxed some other structures of this formula and put them higher, and DFT didn't calculate them, so one may still be lower.", "A U works against bonds between atoms of Mo or W, and favours moments in their place: in our tests with r²SCAN, it removed the pairs of MoO₂'s measured structure, and took the real La₂Mo₂O₇ from 9 to 67 meV per atom above the hull. Here such atoms have moments and lie near enough to bond, so those moments, the structure and any gap may be false, and the crystal may seem more stable than it is."]}, "run_times": {"this_property": ["r²SCAN+U relaxation in a fixed cell, 9 runs (12 atoms, 280 k-points, spin-polarised): from 25 s (2 steps) to 90 s (6 steps) on 16 vCPUs (AMD EPYC), summing to 8.7 min.", "r²SCAN+U single point with band energies, 3 runs (12 atoms, 280 k-points, spin-polarised): from 24 s (bands at 81 k-points) to 29 s (bands at 85 k-points) on 16 vCPUs (AMD EPYC), summing to 78 s.", "Together these used 2.7 vCPU-hours."]}}